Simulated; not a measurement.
{"series": "Co in place of Cu at the grain boundaries of CuAl2 (θ phase)", "what_changes": "the boundary", "about": "These values are gathered from the members' own records, and the series may have further members that aren't given here. A pair of members is compared in the methods that have both. The methods disagree on it if two put it in opposite orders, each by more than any stated margin, and it's otherwise too close to tell if one is within that margin. Signs are counted likewise. A percentage is null where the mean size is within the margin. Agreement between methods doesn't show that they're right.", "quantities": [{"quantity": "segregation energy, in eV: the guest's lowest form at the boundary less its lowest in the bulk, so negative where it's bound", "methods_and_checks": ["r²SCAN relaxations, from a learned potential's search, with the other methods as single points on those structures, scaled to their own lattices. They're at 0 K, with one guest in a small periodic cell. A guest is kept to its named sort of site, in the bulk too, though it may prefer another. In our tests on 6 cases in conducting compounds, twice the area moved the lowest segregation energy by 0.03 eV on average (3% of the mean size, and at most 0.05 eV), and the change in the work of separation by 0.02 eV on average (2% of the mean size, and at most 0.03 eV). Harder searches on other potentials found a form over 0.05 eV lower, in the bulk or at the boundary, in 1 of 20 random cases, and on the faces in 1 of 20. The wider cells were of NiAl, RuAl and TiN, the searches were in those, ZrN and TaN, and neither had a silicide or an antisite. Too few measurements could be compared to pass or fail our segregation energies in conducting compounds. Against the only one, a loosely measured free energy in NiAl, r²SCAN bound the guest too strongly, by 438% of the measured size."], "members": [{"member": "(101)[010] symmetric tilt boundary", "r²SCAN": -0.2, "PBEsol": -0.19, "RPBE": -0.19}, {"member": "(112)[1-10] symmetric tilt boundary", "r²SCAN": -0.54, "PBEsol": -0.52, "RPBE": -0.5}, {"member": "Σ5 (310)[001] symmetric tilt boundary", "r²SCAN": -0.09, "PBEsol": -0.09, "RPBE": -0.1}, {"member": "(211) twin boundary", "r²SCAN": -0.32, "PBEsol": -0.29, "RPBE": -0.28}], "agreement": {"margin": 0.05, "PBEsol against r²SCAN": {"on_each_member's_sign": {"agree": 4, "disagree": 0}, "on_each_pair's_order": {"agree": 6, "disagree": 0}, "mean_difference": 0.015, "mean_absolute_difference_as_percent_of_the_mean_size": 5.2, "mean_absolute_difference_in_changes_between_members_as_percent_of_their_mean_size": 6.8}, "RPBE against r²SCAN": {"on_each_member's_sign": {"agree": 4, "disagree": 0}, "on_each_pair's_order": {"agree": 6, "disagree": 0}, "mean_difference": 0.02, "mean_absolute_difference_as_percent_of_the_mean_size": 8.7, "mean_absolute_difference_in_changes_between_members_as_percent_of_their_mean_size": 12.2}}}, {"quantity": "change in the ideal work of separation, in eV for each guest, when the boundary is parted into two free faces, with the guest in its lowest form on or just under either face", "methods_and_checks": ["r²SCAN relaxations, from a learned potential's search, with the other methods as single points on those structures, scaled to their own lattices. They're at 0 K, with one guest in a small periodic cell. A guest is kept to its named sort of site, in the bulk too, though it may prefer another. In our tests on 6 cases in conducting compounds, twice the area moved the lowest segregation energy by 0.03 eV on average (3% of the mean size, and at most 0.05 eV), and the change in the work of separation by 0.02 eV on average (2% of the mean size, and at most 0.03 eV). Harder searches on other potentials found a form over 0.05 eV lower, in the bulk or at the boundary, in 1 of 20 random cases, and on the faces in 1 of 20. The wider cells were of NiAl, RuAl and TiN, the searches were in those, ZrN and TaN, and neither had a silicide or an antisite. Too few measurements could be compared to pass or fail our changes to cohesion in conducting compounds. r²SCAN had the right sign for 0 of 2 guests that mechanical tests find to strengthen NiAl's boundaries, or for 2 of 2 with the guest left where the cut finds it. No other compound was checked."], "members": [{"member": "(101)[010] symmetric tilt boundary", "r²SCAN": 0.23, "PBEsol": 0.2, "RPBE": 0.18}, {"member": "(112)[1-10] symmetric tilt boundary", "note": "Relaxed again without the guest, the host of the lowest form on the faces ends in another form, 0.10 eV below the clean parted cell in r²SCAN. The guest's energies there count from that host. If it takes that form only once the guest has gone, they're too high by as much. So its faces are metastable, and the value of a guest that disturbs them is unsure by up to about 0.7 eV.", "r²SCAN": 0.57, "PBEsol": 0.55, "RPBE": 0.53}, {"member": "Σ5 (310)[001] symmetric tilt boundary", "r²SCAN": 0.06, "PBEsol": 0.03, "RPBE": 0.05}, {"member": "(211) twin boundary", "r²SCAN": 0.05, "PBEsol": 0.04, "RPBE": 0.04}], "agreement": {"margin": 0.05, "PBEsol against r²SCAN": {"on_each_member's_sign": {"agree": 2, "disagree": 0, "too_close_to_tell": 2}, "on_each_pair's_order": {"agree": 5, "disagree": 0, "too_close_to_tell": 1}, "mean_difference": -0.0225, "mean_absolute_difference_as_percent_of_the_mean_size": 9.9, "mean_absolute_difference_in_changes_between_members_as_percent_of_their_mean_size": 4.0}, "RPBE against r²SCAN": {"on_each_member's_sign": {"agree": 2, "disagree": 0, "too_close_to_tell": 2}, "on_each_pair's_order": {"agree": 5, "disagree": 0, "too_close_to_tell": 1}, "mean_difference": -0.0275, "mean_absolute_difference_as_percent_of_the_mean_size": 12.1, "mean_absolute_difference_in_changes_between_members_as_percent_of_their_mean_size": 8.7}}}]}